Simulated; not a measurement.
{"formula": "Cs2K3NaBr6", "space_group": "C2/m", "property": "relaxed structure and formation energy", "method": {"name": "r²SCAN+rVV10", "program": "dft"}, "notes": ["A learned potential took the relaxation's first steps, and DFT finished it. No distortion of lower symmetry was looked for, except any that an order of spins or orbitals brings, so the crystal may be unstable against one.", "The hull is built from a list of measured and predicted phases of these elements, in the same method. Most of those were relaxed by a learned potential and then loosely by DFT, which in a few left the potential's cell as it was.", "A label such as K1 counts that element's sites, in the structure's order.", "The formation energy is relative to bcc Cs, bcc K, bcc Na and solid Br₂.", "Our list of phases has no other structure of this formula, so none was compared.", "The gap of a halide in r²SCAN+rVV10 is typically 25 to 35% too narrow, by our tests."], "values": {"formation_energy_eV_per_atom": -1.924, "energy_above_hull_meV_per_atom": 52, "cohesive_energy_eV_per_atom": 3.12, "band_gap_eV": 4.76, "gap_is_direct": true, "least_direct_gap_eV": 4.76, "density_g_per_cm3": 3.26, "volume_Å3_per_atom": 37.6, "magnetic_order": "none", "dimensions_of_bonding": 3, "is_polar": false, "nearest_neighbours_Å": {"Na–Br": 3.08, "K–Br": 3.2, "Cs–Br": 3.5}, "neighbours": {"Cs": "6 Br (2 at 3.50 and 4 at 3.51 Å) [CsBr₆ octahedron, angles 83 to 95°]", "K1": "6 Br (4 at 3.20 and 2 at 3.64 Å) [KBr₆ octahedron, uneven bonds, angles 84 to 96°]", "K2": "6 Br (2 at 3.22, 2 at 3.26 and 2 at 3.44 Å) [KBr₆ octahedron, angles 83 to 97°]", "Na": "6 Br (2 at 3.08 and 4 at 3.22 Å) [NaBr₆ octahedron, angles 85 to 95°]", "Br1": "1 Na at 3.08 Å, 3 K (2 at 3.26 and 1 at 3.64 Å) and 2 Cs at 3.50 Å", "Br2": "3 K (1 at 3.20, 1 at 3.22 and 1 at 3.44 Å), 1 Na at 3.22 Å and 2 Cs at 3.51 Å"}, "lowest_mixture_of_other_formulas": [{"formula": "KBr", "space_group": "Fm-3m", "share_of_atoms": 0.5, "formation_energy_eV_per_atom": -1.979, "structure_is_from": "the Materials Project"}, {"formula": "CsBr", "space_group": "Pm-3m", "share_of_atoms": 0.333, "formation_energy_eV_per_atom": -2.06, "structure_is_from": "the Materials Project"}, {"formula": "NaBr", "space_group": "Fm-3m", "share_of_atoms": 0.167, "formation_energy_eV_per_atom": -1.8, "structure_is_from": "the Materials Project"}], "energy_above_that_mixture_meV_per_atom": 52}, "structure": {"cell": {"a": 8.288, "b": 14.244, "c": 8.124, "beta": 109.81}, "sites": [["Cs", "4g", 0, 0.1662, 0], ["K", "2c", 0, 0, 0.5], ["K", "4h", 0, 0.3291, 0.5], ["Na", "2b", 0, 0.5, 0], ["Br", "4i", 0.2918, 0, 0.2505], ["Br", "8j", 0.2405, 0.3477, 0.2629]], "relaxed_in": "r²SCAN+rVV10", "before_relaxation": {"source": "a calculated one from the Alexandria database", "space_group": "C2/m", "cell": {"a": 8.418, "b": 14.584, "c": 8.35, "beta": 109.75}, "sites": [["Cs", "4g", 0, 0.1672, 0], ["K", "2c", 0, 0, 0.5], ["K", "4h", 0, 0.3311, 0.5], ["Na", "2b", 0, 0.5, 0], ["Br", "4i", 0.2919, 0, 0.2452], ["Br", "8j", 0.2418, 0.3467, 0.2627]]}}, "notes_on_the_results": {"notes": ["No moments survive from a start with parallel spins.", "The band gap is direct, at Γ."], "on_the_method": {"known_error": "On compounds with a large volume per atom in our tests, it missed measured formation enthalpies by 0.06 eV per atom and volumes by 1.7% on average. Its competing phases and elements may have used any of our builds. Put on one zero, their energies agreed within 0.13 meV per atom in nine of ten, but about one magnetic run in fifty ended in another state."}}, "run_times": {"relaxation_and_ground_state": ["The learned potential PET-MAD, first guess at the structure, which DFT may not use (12 atoms): 14 s on 4 vCPUs (AMD EPYC).", "r²SCAN+rVV10 single point (12 atoms, 3×3×3 k-mesh, spin-polarised): 11 s on 4 vCPUs (Intel Xeon).", "r²SCAN+rVV10 relaxation, 2 runs (12 atoms): 6 s (3×3×3 k-mesh, 6 steps) and 17 s (100 k-points, 2 steps) on 16 vCPUs (Intel Xeon).", "r²SCAN+rVV10 single point with band energies (12 atoms, 3×3×3 k-mesh, bands at 75 k-points): 8 s on 16 vCPUs (Intel Xeon).", "r²SCAN+rVV10 single point with band energies (12 atoms, 3×3×3 k-mesh, bands at 5 k-points): 8 s on 4 vCPUs (Intel Xeon).", "Together these used 10 vCPU-minutes."]}}